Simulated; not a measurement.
{"formula": "Ag2MnBr6", "space_group": "Pnnm", "property": "plasma frequency and Fermi velocity", "method": {"name": "r²SCAN+U+rVV10 (U = 1.7 eV on Mn)", "program": "The DFT code and BoltzTraP2 26.3.1", "known_error": "In our tests on 28 metals, its plasma frequencies missed the measured ones by 13% in the median and were mostly too high, most of all in the magnets Fe and FeSn, at 1.7 and 2.6 times the measured."}, "notes": ["BoltzTraP2 interpolated the bands from 1320 irreducible k-points. The sums over the Fermi surface are at 300 K, without spin–orbit coupling. The plasma frequency is Drude's, unscreened. All electrons are taken to have one mean free path λ, which isn't calculated. Correlations that make electrons heavier are left out.", "These figures depend on the U, and this method can leave a real Mott insulator metallic.", "These are the figures of the magnetic order that is given, and can change much with that order.", "The remaining notes are on the crystal's structure and ground state.", "r²SCAN+U+rVV10 can choose the wrong magnetic order, or give one to a crystal that really has none."], "caution": "The crystal's structure or ground state is in some doubt; see the notes after the results.", "values": {"plasma_frequency_eV": 1.01, "rms_fermi_velocity_1e5_m_per_s": 1.39, "resistivity_times_mean_free_path_1e-16_ohm_m2": 77.5, "lowest_plasma_frequency_eV": 0.88, "highest_plasma_frequency_eV": 1.14, "resistivity_times_mean_free_path_along_best_axis_1e-16_ohm_m2": 64.9, "resistivity_times_mean_free_path_along_worst_axis_1e-16_ohm_m2": 87.3, "spin_polarisation_of_current_percent": 91}, "structure": {"cell": {"a": 6.141, "b": 6.751, "c": 11.526}, "sites": [["Ag", "4e", 0, 0, 0.1715], ["Mn", "2c", 0, 0.5, 0], ["Br", "4g", 0.2441, 0.1781, 0], ["Br", "8h", 0.2453, 0.6674, 0.1608]], "relaxed_in": "r²SCAN+U+rVV10 (U = 1.7 eV on Mn)", "starting_structure": "a calculated one from the Alexandria database"}, "ground_state": {"method": "r²SCAN+U+rVV10", "program": "dft", "energy_above_hull_meV_per_atom": 38, "magnetic_order": "ferrimagnetic"}, "notes_on_the_results": {"notes": ["The plasma frequency is 1.14 eV along b, 0.98 along c and 0.88 along a, with a root mean square of 1.01.", "The resistivity times λ is 64.9 × 10⁻¹⁶ Ω m² along b, 84.5 along c and 87.3 along a, with a harmonic mean of 77.5.", "The mean plasma frequency is 0.98 eV for the majority spin and 0.22 eV for the minority spin, which add in squares. In these sums the two spins have 0.47 and 0.06 states per eV and atom, with root-mean-square velocities of 1.44 and 0.90 × 10⁵ m/s. With one relaxation time, the current's spin polarisation is 91%, in favour of the majority spin.", "The remaining notes are on the crystal's structure and ground state.", "The crystal comes out as a metal with its U, which suits insulators: a U favours moments, and an order of charges or orbitals that would open a gap can be missed."]}, "run_times": {"this_property": ["r²SCAN+U+rVV10 single point with band energies, 14 runs (18 atoms, 224 k-points, spin-polarised): from 26 s (bands at 36 k-points) to 3.0 min (bands at 320 k-points) on 16 vCPUs, summing to 15 min.", "BoltzTraP2, band interpolation and Boltzmann transport, 5 runs (18 atoms): from 3 s (12 bands, 36 irreducible k-points) to 10 s (13 bands, 1,320 irreducible k-points) on 4 vCPUs (AMD EPYC), summing to 23 s.", "Together these used 3.9 vCPU-hours."]}}